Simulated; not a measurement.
{"formula": "RbFeOsP2", "space_group": "I-4m2", "property": "orbital make-up of the electronic states", "method": {"name": "r²SCAN, with Löwdin's projections of the states", "program": "our DFT code", "known_error": "In our tests on 61 crystals, our DFT code and VASP agreed within 0.05 eV on a centre and 1 point on a share nine times in ten, but another choice of orbitals often changes a share by 10 to 60% of itself, and typically moves a centre by 0.1 eV, or by 0.3 for an early metal's d and 0.7 for a metal's p."}, "notes": ["Our DFT code projects the states on free atoms' orbitals, made orthogonal by Löwdin's method, and our own script averages over energy, so counts and shares are approximate.", "A shell's centre is the mean energy of the middle 80% of its filled states, over all its element's atoms, and its marks are the means around their 10% and 90% points. Its count includes its share of the bonds, so a formally empty shell has one too.", "Energies are from the Fermi level, and states are counted down to −12 eV, or −17 for Rb 4p and P 3p. A shell may have gaps between its marks, so its centre is a mean and needn't be a level. Weight in a distant band can pull a mark far out, and the centre too.", "Densities of states are of both spins, and are converged to about 5%, except beside narrow peaks and in dips. Those at the Fermi level are averaged over about 0.1 eV, so beside a steep edge they take in its tail.", "The empty d shell of Rb isn't projected on, though those of Ca, Sr and Ba are. So the other atoms' figures take in part of that weight, and can read up to about a fifth higher than they would beside one of those three.", "The rest of the states lies in shells that aren't named, such as most elements' outer s, or in no orbital, as between the atoms. Most metals' empty p shells aren't projected on, so their neighbours' counts and shares take in part of that weight.", "These states are calculated without spin–orbit coupling, which would split Os 5d and Rb 4p.", "The remaining notes are on the crystal's structure and ground state.", "r²SCAN can give a metal moments that are too large, or that the real one lacks, and can choose the wrong order."], "values": {"filled_shells": {"Rb 4p": {"electrons_per_atom": 6.0, "centre_eV": -11.95, "lower_mark_eV": -12.5, "upper_mark_eV": -11.5}, "Fe 3d": {"electrons_per_atom": 6.8, "centre_eV": -2.31, "lower_mark_eV": -4.8, "upper_mark_eV": -0.5}, "Os 5d": {"electrons_per_atom": 7.1, "centre_eV": -3.31, "lower_mark_eV": -6.4, "upper_mark_eV": -0.7}, "P 3p": {"electrons_per_atom": 3.8, "centre_eV": -3.88, "lower_mark_eV": -5.8, "upper_mark_eV": -1.1}}, "states_at_the_fermi_level_per_eV_per_atom": 0.51, "mean_states_per_eV_per_atom_in_ranges_from_the_fermi_level": {"−1.5 to 0 eV": 0.72, "−0.3 to 0 eV": 0.49, "0 to 0.3 eV": 0.32, "0 to 1.5 eV": 0.39}, "shares_at_the_fermi_level_percent": {"Fe 3d": 38, "Os 5d": 35, "P 3p": 19, "the rest": 7}, "states_at_the_fermi_level_per_eV_per_atom_of_its_element": {"Fe 3d": 0.97, "Os 5d": 0.9, "P 3p": 0.25}}, "structure": {"cell": {"a": 3.804, "c": 14.13}, "sites": [["Rb", "2a", 0, 0, 0], ["Fe", "2c", 0, 0.5, 0.25], ["Os", "2d", 0, 0.5, 0.75], ["P", "4e", 0, 0, 0.3428]], "relaxed_in": "r²SCAN", "starting_structure": "a calculated one from the Open Quantum Materials Database"}, "ground_state": {"method": "r²SCAN", "program": "our DFT code", "energy_above_hull_meV_per_atom": 0, "magnetic_order": "antiferromagnetic"}, "notes_on_the_results": {"notes": ["Within 1.5 eV of the Fermi level the density of states, per eV and atom and averaged over about 0.1 eV, is highest (1.06) at −0.55 eV. It stays above half of that from −2.12 to −0.28 eV, which reaches beyond those 1.5 eV. Within 1.5 eV of the Fermi level it is lowest (0.13) at +0.65 eV."]}, "run_times": {"this_property": ["Our DFT code, r²SCAN single point with density of states (10 atoms, 7×7×7 k-mesh, 2,028-point k-mesh for the density of states, spin-polarised): 1.8 min on 16 vCPUs (Intel Xeon)."]}}